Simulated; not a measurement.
{"material": "amorphous Si₇₁P₁₅Mg₁₄ oxide", "nominal_atomic_percent": {"Mg": 4.77, "O": 65.93, "P": 5.11, "Si": 24.19}, "how_its_cells_were_made": "The learned potential PET-MAD-S 1.6 cooled 6 melts of about 100 atoms (starting temperature 4200 to 4300 K) at 92 to 95 K/ps, with its pressure corrected to DFT's, to 45% of their starting temperature, and then to 300 K in a few ps. VASP, in r²SCAN+rVV10 without spin, then relaxed each glass's atoms and volume at 0 K. Springs kept the hot anions from pairing. So fast a quench leaves more disorder than a real glass has, and the composition may really crystallise or unmix.", "cell": "Number 5 of 6. One cell's values scatter about the glass's.", "atoms_in_the_cell": {"Mg": 5, "O": 68, "P": 6, "Si": 24}, "structure": {"method": "A learned potential's quench, last relaxed in r²SCAN+rVV10 by our DFT code.", "cubic_cell_side_angstrom": 11.159, "positions_angstrom": {"Mg": [[7.66, 3.98, 10.03], [7.67, 5.31, 7.54], [5.42, 2.77, 0.12], [6.04, 6.94, 4.5], [2.6, 1.7, 10.0]], "O": [[3.02, 5.78, 8.94], [7.82, 6.61, 1.68], [6.28, 6.36, 6.38], [5.4, 2.01, 8.14], [9.04, 10.94, 0.02], [7.11, 9.23, 10.71], [9.7, 8.34, 10.46], [5.84, 8.77, 5.83], [1.02, 6.66, 3.48], [3.3, 9.9, 3.39], [7.87, 9.09, 2.33], [0.99, 7.61, 5.92], [3.09, 1.17, 3.1], [10.39, 7.87, 7.91], [4.21, 4.16, 7.01], [6.65, 3.51, 6.39], [1.27, 10.77, 2.08], [6.58, 4.56, 0.46], [0.66, 9.91, 6.89], [10.15, 11.13, 5.35], [3.35, 5.94, 0.36], [7.25, 2.03, 10.9], [10.93, 6.15, 9.79], [0.24, 6.09, 1.04], [5.34, 9.92, 1.86], [6.34, 10.59, 4.07], [10.1, 1.99, 9.61], [8.71, 3.81, 8.38], [10.32, 4.07, 11.13], [3.68, 1.43, 0.64], [3.88, 8.03, 9.97], [6.21, 4.47, 8.74], [3.43, 8.43, 1.36], [2.03, 2.81, 8.43], [4.81, 2.85, 2.15], [5.07, 0.07, 6.41], [2.01, 3.25, 5.96], [5.8, 10.71, 8.85], [3.35, 0.44, 8.65], [8.77, 4.27, 5.25], [4.18, 3.9, 4.44], [9.88, 7.61, 2.55], [8.43, 6.4, 8.99], [4.06, 7.58, 7.33], [1.01, 1.89, 11.14], [4.85, 7.98, 3.4], [2.65, 5.71, 5.4], [6.73, 3.39, 3.77], [10.12, 4.99, 3.1], [1.01, 1.18, 6.79], [3.88, 3.55, 10.32], [10.8, 2.68, 4.48], [7.7, 10.59, 6.25], [1.46, 4.57, 10.59], [2.34, 3.34, 1.98], [9.17, 1.35, 7.35], [5.63, 5.44, 2.77], [1.75, 8.07, 8.43], [0.01, 5.24, 5.43], [5.59, 7.11, 0.67], [8.04, 1.64, 5.02], [9.56, 1.96, 1.04], [11.02, 3.26, 7.37], [8.36, 9.88, 8.8], [6.35, 8.16, 8.38], [7.38, 0.49, 1.87], [7.87, 7.31, 4.08], [1.59, 11.05, 4.63]], "P": [[0.14, 5.22, 10.93], [1.27, 2.64, 7.18], [4.25, 9.02, 2.53], [3.28, 2.23, 1.87], [8.34, 7.65, 2.71], [2.16, 11.04, 3.19]], "Si": [[4.06, 7.37, 0.26], [1.16, 6.28, 5.07], [0.51, 11.12, 5.86], [0.64, 8.36, 7.3], [4.78, 0.51, 8.01], [5.31, 3.9, 3.31], [10.69, 2.34, 11.09], [5.57, 3.52, 7.64], [9.74, 7.22, 9.24], [6.38, 5.86, 1.32], [3.17, 7.37, 8.65], [7.59, 3.17, 5.13], [8.26, 1.1, 0.61], [8.8, 0.6, 5.99], [10.3, 4.13, 4.55], [3.05, 4.88, 10.3], [8.7, 9.61, 10.38], [10.9, 6.28, 2.59], [9.71, 2.62, 8.18], [6.21, 10.35, 5.67], [6.78, 9.51, 9.12], [5.64, 7.67, 7.05], [6.79, 10.35, 2.55], [3.28, 4.26, 5.73]]}}, "density": {"method": "The volume that VASP's r²SCAN+rVV10 gave after the learned potential's quench.", "known_error": "It was 4% from the measured density (root mean square) in 45 oxide glasses and dense films.", "g_per_cm3": 2.47}, "thermal_conductivity": {"method": "Calculated by the harmonic theory of Allen and Feldman, in r²SCAN+rVV10 without spin, by our plane-wave PAW DFT code. That relaxed the cell's atoms again at its volume, to 0.003 eV/Å, and found its force constants by perturbation theory, at 500 eV and Γ. They were interpolated to 4×4×4 wavevectors, with the long-ranged forces of the Born charges. A mode's diffusivity sums its couplings to the others by the heat flux, and we gave that sum's delta function a Gaussian's standard deviation of 1.4 meV, which is four spacings of the lower half of the modes. The modes have Bose–Einstein statistics, and the structure is frozen at every temperature. Anharmonicity, the long free paths of sound waves, any electrons' heat and a film's interfaces are left out.", "known_error": "It usually reads low, and it failed its check on films. For about 55 bulk oxide glasses at room temperature, it gave a median 0.8 of the measured value, and 0.65 to 1.1 for eight in ten. About a quarter of those were measured as diffusivities, which we multiplied by our own heat capacities. For 19 oxide and nitride films the median was 0.8 too, but that range was 0.5 to 1.6, and it predicted the changes between one laboratory's films no better than assuming none. In–Zn and In–Ga–Zn oxides read 0.45 to 0.75, and no oxide of Hf or Zr could be checked. Other temperatures are nearly unchecked, and the cold values can be much lower still, as Si₃N₄'s was at 100 K.", "at_300_k_w_per_m_k": 0.957, "along_x_y_and_z_at_300_k_w_per_m_k": [1.06, 0.924, 0.886], "by_temperature_w_per_m_k": {"100 K": 0.486, "150 K": 0.672, "200 K": 0.8, "250 K": 0.891, "300 K": 0.957, "400 K": 1.05, "500 K": 1.11, "600 K": 1.14}}, "dielectric_response": {"method": "Perturbation theory in r²SCAN+rVV10 by our DFT code, on a shifted 2×2×2 mesh, with the ions' part from the harmonic modes at Γ. One soft mode can dominate that part in a cell.", "known_error": "These weren't themselves checked against measurements. In 356 oxide cells both constants were a median 2% above those of a method in VASP, whose static constant erred by about 25% against measured oxides. That one was 1.6 to 1.8 times too high for five of nine films with much La or Zr, and only 0.4 to 0.6 of the four highest measured constants, those of Nb₂O₅, SrTa₂O₆, LaLuO₃ and a bismuth borate.", "electronic_dielectric_constant": 2.32, "static_dielectric_constant": 5.2, "mean_born_charges_e": {"Mg": 2.08, "O": -1.6, "P": 3.54, "Si": 3.21}}, "run_times": ["r²SCAN+rVV10 relaxation, perturbation theory with a field and Allen–Feldman sums in our DFT code (103 atoms): 470 s on 16 vCPUs (AMD EPYC)."]}